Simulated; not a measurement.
{"formula": "NaF", "space_group": "Fm-3m", "property": "the optical frequencies, with the atoms that move in each", "method": {"name": "lattice dynamics at Γ, starting from the crystal as relaxed in PBE+D3", "program": "our DFT code", "run_in": "PBE+D3", "as_run": ["Our DFT code calculated the vibrations at Γ by perturbation theory in PBE+D3, for the relaxed crystal."], "in_general": "The harmonic frequencies at the zone centre of the primitive cell are calculated in the ground state's own method and magnetic order, for a metal or an insulator. They leave out the longitudinal shift, anharmonicity and the rest of the zone, so they can't show that a crystal is stable. Against 15 or more crystals' measurements, r²SCAN's and HSE06's highest frequency was typically 2 or 3% off, more if soft. Our DFT code gives the force constants, or VASP the forces on displaced atoms, from which our own scripts take them. The scripts impose the crystal's symmetry and the acoustic sum rule, and find the modes."}, "notes": ["Our DFT code calculated the vibrations at Γ by perturbation theory in PBE+D3, for the relaxed crystal."], "values": {"lowest_optical_vibration_at_Γ_in_cm⁻¹": 250, "highest_vibration_at_Γ_without_the_longitudinal_shift_in_cm⁻¹": 250}, "structure": {"cell": {"a": 4.628}, "sites": [["Na", "4a", 0, 0, 0], ["F", "4b", 0.5, 0.5, 0.5]], "relaxed_in": "PBE+D3", "starting_structure": "a measured one from the Crystallography Open Database"}, "notes_on_the_results": {"notes": ["Optical vibrations at Γ in cm⁻¹: 250 (×3). Its kinetic energy is 55% F and 45% Na. In a polar crystal these are the transverse frequencies.", "Each element's frequency in cm⁻¹, if one of its atoms moved in every primitive cell, all in step, with the other atoms held, as a root mean square over sites and directions: Na 168 and F 185. That leaves out the forces between an atom and its own copies, the nearest 3.3 Å away, so an atom that moved alone could be far faster. The root mean square of all the frequencies at Γ, with the three acoustic ones as zero, is 177 cm⁻¹."]}, "run_times": {"this_calculation": ["Our DFT code, PBE+D3 DFPT Γ-point phonons with their ground state (2 atoms, 7×7×7 k-mesh): 3 s on 4 vCPUs (Intel Xeon)."]}}